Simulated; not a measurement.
{"film": "amorphous In–Ga–Zn oxide (In:Ga:Zn = 1:1:4)", "defect": "one added H", "method": "Plane-wave PAW DFT in VASP 6.6.1, with the potentials In_d, Ga_d_GW, Zn, O and H, at 450 eV, in a periodic amorphous cell of about 72 metal atoms, made self-consistent at the one k-point (¼, ¼, ¼). Each run begins with a rough one in PBEsol, which in a charged cell gives a BRMIX warning, as it starts from neutral atoms. Every run is a single point at a structure that r²SCAN relaxed in our DFT code, in a cell that a learned potential had quenched. A defect's structure is a minimum from a search about one site. It needn't be the lowest there, nor its charge the stable one. The cell has one defect for about 100 O, and a uniform background cancels any charge. Its O are matched to the perfect film's by the least movement, which also names any vacant site, and a distance from the defect is from the nearest of that site and its H. r²SCAN and LAK are meta-GGAs, and HSE06 is a screened hybrid. A quadrupole coupling, as NMR sees it, is C_Q = eQV_zz/h, where V_zz is the largest principal value in size of the electric field gradient at the nucleus, with the atoms at rest and no spin. η is that tensor's asymmetry, from 0 to 1, and near 1 the sign of C_Q means little. Q is 2.85783 for ²H, −25.58 for ¹⁷O, 772 for ¹¹⁵In, 107 for ⁷¹Ga and 122 for ⁶⁷Zn, in mb (Pyykkö, Mol. Phys. 116, 1328, 2018), the last good to 8%. The cores are frozen, so their polarisation is left out. The atoms described are any H, any hydroxyl's O, the nearest metal to any H on metal and, where electrons are trapped, the nearby metal or pair of metals whose spheres gain most s electrons in r²SCAN. Beside an H, those must also match the metals that hold the electrons in our DFT code. If that leaves no O or no metal, the most changed one is added, which is that within 4 Å whose 1s level the defect moves most, up or down. In, Ga and Zn count as bonded to O within 2.65, 2.35 and 2.5 Å, and to H within 2.45, 2.2 and 2.25, and H to O within 1.3.", "film's_making": "The film is modelled by 6 cubic, periodic and stoichiometric cells of 156 atoms, with no surface and no hydrogen of their own. A learned potential cooled each from a melt, at 10 K/ps from 1,900 to 700 K, at no pressure. 2 more of this film's cells were dropped for beginning to crystallise. r²SCAN relaxed the cells to zero pressure, though a cube keeps a shear stress of about 1 GPa, and aged them: it put a vacancy (neutral, and +2) or a proton at each O, or a hydride beside each metal atom, relaxed, undid that and relaxed again, and kept any form that was over 0.04 eV lower with no O–O or metal–metal bond. A wider search can still find lower ones. A sputtered or ALD film isn't made so, and its structure may differ.", "known_errors": "Against PySCF's r²SCAN with all electrons in 11 small molecules, the gradients at In, Ga and Zn were on average 10 to 12% too small with the usual potentials, and 2 to 4% with semicore ones, which free the next s and p shells. With either they were about 4% too small at O, and 3% too large at H. In four cells of amorphous InGaZnO₄, semicore potentials raised In's by 10%, Ga's by 9% and Zn's by 4%. No value here is corrected for that. In five defects' cells with the usual potentials, a cutoff of 600 eV or four k-points moved an element's in r²SCAN by under 1% on average. No larger cell was tried, and no second code has repeated a film.", "lab_check": "Against seven measured couplings of Zn, Ga and O in crystalline oxides and hydroxides, r²SCAN's median miss was 20%, which misses our bar of 15%, LAK's 20% and HSE06's 18%. r²SCAN's were 20 to 26% too small at three Ga, 43% at the one Zn, and up to 17% too large at three O. With semicore potentials, which we tried afterwards, its median miss was 18%. We found none at In or H, or in a film.", "series": "Quadrupole couplings: added H atoms in amorphous In–Ga–Zn oxide (In:Ga:Zn = 1:1:4)", "cell": {"name": "cell 3, site 83", "atoms_with_no_defect": "In12 Ga12 Zn48 O84", "side_Å": 12.46, "film's_density_g/cm³": 5.7}, "charge": "−1", "hydrogen_is": "a hydroxyl", "atoms_within_4_Å_of_the_defect_or_described_below,_by_their_numbers_in_this_cell,_xyz_in_Å": "H 156: 0.00 0.00 0.00; O 101: 0.21 -0.29 -0.91; O 83: 0.29 0.22 1.68; O 155: -2.42 -0.01 -0.03; Zn 34: 0.68 -1.68 1.61; Zn 28: -1.21 -1.07 -2.03; Zn 37: 0.78 1.06 -2.25; Ga 15: 1.46 1.65 1.48; In 9: 2.07 -1.49 -0.85; In 2: -1.88 0.76 1.83; O 115: 1.26 2.55 -0.17; O 138: -1.12 1.97 -1.79; Ga 16: -0.55 2.98 -0.34; O 91: -1.03 2.62 1.38; O 150: 2.85 0.27 -1.58; O 126: -0.93 -2.92 1.69; Zn 46: -2.95 1.09 -1.58; O 144: 0.10 -0.31 -3.52; O 102: -1.21 -2.93 -1.65; O 88: 3.21 1.09 1.51; Ga 23: -1.68 -3.53 0.02", "about_this_form": ["This form is a minimum in r²SCAN, but not in HSE06. Relaxing it in HSE06 in our DFT code led to another structure, with a move of 0.8 Å and a formation energy about 0.1 eV lower. All values here, HSE06's included, are at r²SCAN's structure.", "In r²SCAN this form's highest filled level lies over the conduction edge or within 0.3 eV of it, so in a larger cell the band may take its electrons.", "Its H is bonded as at charge +1, and metals nearby trap the two further electrons. Except in Ga-rich films with no In, such forms nearly always lie over their site's form at +1 in HSE06, even with the Fermi level at the conduction edge."], "nuclei": [{"nucleus": "²H of atom 156", "is": "a hydroxyl's H", "neighbours_(and_how_many_O_each_metal_has)": "nearest O at 0.979 and 1.72 Å; its O has Zn at 1.96 Å (4 O), Zn at 1.99 Å (5 O), In at 2.21 Å (4 O)", "C_Q_MHz": {"r²SCAN": 0.239, "LAK": 0.238, "HSE06": 0.241}, "η": {"r²SCAN": 0.03, "LAK": 0.03, "HSE06": 0.03}}, {"nucleus": "¹⁷O of atom 101", "is": "a hydroxyl's O", "neighbours_(and_how_many_O_each_metal_has)": "Zn at 1.96 Å (4 O), Zn at 1.99 Å (5 O), In at 2.21 Å (4 O); H at 0.979 Å", "from_the_defect_Å": 0.98, "in_the_perfect_film": "Zn at 1.96 Å (4 O), In at 2.06 Å (5 O), Zn at 2.07 Å (5 O), Zn at 2.24 Å (5 O)", "moved_from_there_Å": 1.81, "in_the_perfect_film_in_r²SCAN": {"C_Q_MHz": -2.16, "η": 0.38}, "C_Q_MHz": {"r²SCAN": -4.92, "LAK": -5.29, "HSE06": -5.13}, "η": {"r²SCAN": 0.11, "LAK": 0.07, "HSE06": 0.12}}, {"nucleus": "¹¹⁵In of atom 9", "is": "a metal with a share of the trapped electrons", "neighbours": "O at 2.06, 2.21, 2.29 and 2.31 Å; nearest metal Zn at 2.61 Å", "from_the_defect_Å": 2.68, "in_the_perfect_film": "O at 2.00, 2.06, 2.17, 2.17 and 2.29 Å; nearest metal Zn at 2.67 Å", "moved_from_there_Å": 0.64, "s_electrons_gained_in_r²SCAN": 0.16, "in_the_perfect_film_in_r²SCAN": {"C_Q_MHz": -203, "η": 0.47}, "C_Q_MHz": {"r²SCAN": -351, "LAK": -364, "HSE06": -383}, "η": {"r²SCAN": 0.38, "LAK": 0.34, "HSE06": 0.38}}], "other_atoms_within_4_Å": {"columns": "the atom (and its neighbours), its distance from the defect in Å, C_Q in MHz in the perfect film in r²SCAN, the same here in r²SCAN, LAK and HSE06, and η here in r²SCAN", "rows": ["O 83 (InGaZn) 1.72 4.84 4.46 4.18 4.67 0.85", "O 155 (InZn2, was InZn3) 2.42 2.27 -3.43 -3.22 -3.64 0.87", "Zn 34 (3 O, was 4 O) 2.42 21.5 29.0 28.5 27.6 0.83", "Zn 28 (4 O, was 5 O) 2.59 -16.6 28.2 28.7 28.7 0.35", "Zn 37 (5 O, was 4 O) 2.60 19.6 -20.3 -20.7 -21.1 0.49", "Ga 15 (4 O) 2.66 -16.4 -10.8 -11.0 -11.4 0.92", "In 2 (5 O) 2.74 -105 -143 -142 -151 0.53", "O 115 (Ga2Zn) 2.85 4.14 4.40 4.13 4.58 0.59", "O 138 (GaZn3) 2.89 1.89 2.48 2.40 2.56 0.22", "Ga 16 (4 O) 3.05 -17.3 -15.9 -15.9 -16.7 0.69", "O 91 (InGaZn) 3.14 5.19 5.15 4.91 5.31 0.48", "O 150 (InZn3) 3.27 1.95 3.18 2.94 3.27 0.43", "O 126 (InGaZn2) 3.50 -3.14 -2.67 -2.64 -2.72 0.23", "Zn 46 (4 O) 3.52 17.5 13.1 13.4 13.5 0.80", "O 144 (InZn3) 3.54 -3.29 -2.74 -2.52 -2.98 0.46", "O 102 (GaZn2) 3.57 4.71 4.91 4.64 5.13 0.79", "O 88 (GaZn2) 3.72 3.89 4.23 3.88 4.42 0.46", "Ga 23 (4 O) 3.91 13.0 10.1 10.1 10.5 0.94"]}, "run_times": ["r²SCAN ground state, with core levels and field gradients, in VASP, 2 runs (156 to 157 atoms): 456 to 575 s each on 16 vCPUs (AMD EPYC).", "LAK ground state, with core levels and field gradients, in VASP (157 atoms): 843 s on 16 vCPUs (AMD EPYC).", "HSE06 ground state, with core levels and field gradients, in VASP (157 atoms): 3,083 s on 16 vCPUs (Intel Xeon)."]}